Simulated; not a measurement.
{"formula": "LiPaZrS4", "space_group": "Imma", "property": "electric field gradients and quadrupole couplings", "method": {"name": "r²SCAN", "program": "dft", "known_error": "In our tests on 74 crystals, none a known magnet or with a U, 83 quadrupole couplings lay typically 10% from the measured ones, but small ones can be far off, and in four salts with nearly degenerate d orbitals Fe's Mössbauer splittings were mostly 1.6 to 3 times too large."}, "notes": ["The gradients are for atoms at rest. Vzz is the tensor's principal value of largest size. A coupling is the size of eQVzz/h, for the isotope's tabulated quadrupole moment Q (Stone, IAEA, INDC(NDS)-0833, 2021). A site's number counts its element's sites in the structure's order.", "Spin–orbit coupling is left out, which can move the gradients at and beside Pa. In our tests it moved some heavy elements' by next to nothing, and Bi's in Bi₂Se₃ by over half.", "The gradients are those of the magnetic state, whose order, uneven filling of the orbitals or slight distortion can give a site a gradient or an asymmetry that the structure's symmetry forbids. Where it makes a site's atoms differ, the largest is given. An NQR line leaves out the hyperfine field of that order, which would split it.", "The remaining notes are on the crystal's structure and ground state.", "Few compounds of Pa have been made, so a missing competing phase is likelier than usual.", "A partly filled 5f shell has several states in r²SCAN, and a calculation can end in one that is up to 0.1 eV per atom above the lowest, with another gap and another ranking of the magnetic orders.", "r²SCAN puts the filled 5f levels of protactinium too high and the empty ones too low, which can close a gap, and then makes its magnetic order unreliable.", "r²SCAN can give a metal moments that are too large, or that the real one lacks, and can choose the wrong order."], "caution": "Some of these results are doubtful; see the notes after them.", "structure": {"cell": {"a": 7.438, "b": 8.054, "c": 10.87}, "sites": [["Li", "4e", 0, 0.25, 0.6356], ["Pa", "4a", 0, 0, 0], ["Zr", "4c", 0.25, 0.25, 0.25], ["S", "8h", 0, 0.021, 0.25], ["S", "8i", 0.2469, 0.25, 0.0097]], "relaxed_in": "r²SCAN", "starting_structure": "a calculated one from the Alexandria database"}, "values": {"sites": {"Li": {"Vzz_1e21_V_per_m2": -0.03}, "Pa": {"Vzz_1e21_V_per_m2": null}, "Zr": {"Vzz_1e21_V_per_m2": 2.7, "asymmetry": 0.13, "isotope": "91Zr", "quadrupole_coupling_size_MHz": 11.5, "highest_NQR_line_MHz": 3.43}, "S1": {"Vzz_1e21_V_per_m2": -2.18, "asymmetry": 0.19, "isotope": "33S", "quadrupole_coupling_size_MHz": 3.66, "highest_NQR_line_MHz": 1.84}, "S2": {"Vzz_1e21_V_per_m2": 2.19, "asymmetry": 0.04, "isotope": "33S", "quadrupole_coupling_size_MHz": 3.67, "highest_NQR_line_MHz": 1.84}}}, "ground_state": {"method": "r²SCAN", "program": "dft", "energy_above_hull_meV_per_atom": 49, "magnetic_order": "ferromagnetic"}, "notes_on_the_results": {"notes": ["In 10²¹ V/m², Vzz comes out as −15.2 (asymmetry 0.06) at Pa. That isn't given as a value, since the f shell may be partly filled, and this calculation can't be relied on for which of its orbitals are filled.", "At Zr, S1 and S2, a coarser mesh of k-points may change the gradient by up to a quarter, or by 0.04 × 10²¹ V/m² where it is small.", "At Li the asymmetry comes out as 0.95, with Vzz along b, and 7Li's coupling and highest NQR line as 0.033 and 0.019 MHz. Only Vzz is given as a value, and it shows only that the gradient is near zero, since in a metal so small a one may be mostly the k-mesh's noise.", "Where the asymmetry is near 1, Vzz's sign and axis say little.", "The remaining notes are on the crystal's structure and ground state.", "The ground state's moments on protactinium are the spins alone, without the orbital moments that spin–orbit coupling brings. The real moments on protactinium, and their order, may be quite different, or they may vanish.", "Spin–orbit coupling takes the ground state's density of states at the Fermi level from 0.46 to 0.61 per eV per atom. So large a change may come from a sharp peak, and is then unreliable."]}, "run_times": {"this_property": ["r²SCAN single point with electric field gradients, 2 runs (14 atoms, spin-polarised): 70 s (288 k-points) and 1.8 min (576 k-points) on 16 vCPUs (Intel Xeon)."]}}